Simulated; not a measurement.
{"formula": "LaIrGa2Al4", "space_group": "P4/mmm", "property": "relaxed structure and formation energy", "method": {"name": "r²SCAN", "program": "dft", "known_error": "On alloys and other crystals with few anions or none in our tests, it missed measured formation enthalpies by 0.05 eV per atom and volumes by 1.5% on average. Its competing phases and elements may have used one too. Put on one zero, their energies agreed within 0.13 meV per atom in nine of ten, but about one magnetic run in fifty ended in another state."}, "notes": ["A learned potential took the relaxation's first steps, and DFT finished it. No distortion of lower symmetry was looked for, except any that an order of spins or orbitals brings, so the crystal may be unstable against one.", "The values with spin–orbit coupling rest on a further run, with no atom moved. All the others leave it out.", "The hull is built from a list of measured and predicted phases of these elements, in the same method. Most of those were relaxed by a learned potential and then loosely by DFT, which in a few left the potential's cell as it was.", "In our tests the cohesive energies of 22 transition metals missed by 0.4 eV per atom on average, and a compound carries its elements' errors in proportion.", "The states at the Fermi level are averaged over about 0.1 eV.", "The formation energy is relative to double hcp La, fcc Ir, α-Ga and fcc Al.", "Our list of phases has no other structure of this formula, so none was compared."], "structure": {"cell": {"a": 4.259, "c": 8.279}, "sites": [["La", "1a", 0, 0, 0], ["Ir", "1b", 0, 0, 0.5], ["Ga", "2h", 0.5, 0.5, 0.1472], ["Al", "4i", 0, 0.5, 0.3353]], "relaxed_in": "r²SCAN", "before_relaxation": {"source": "a guess, made by putting other elements into another crystal's structure, and relaxing or resizing it with learned potentials", "space_group": "P4/mmm", "cell": {"a": 4.234, "c": 8.353}, "sites": [["La", "1a", 0, 0, 0], ["Ir", "1b", 0, 0, 0.5], ["Ga", "2h", 0.5, 0.5, 0.1433], ["Al", "4i", 0, 0.5, 0.3351]]}}, "values": {"formation_energy_eV_per_atom": -0.746, "energy_above_hull_meV_per_atom": 0, "cohesive_energy_eV_per_atom": 4.63, "band_gap_eV": 0.0, "states_at_fermi_level_per_eV_per_atom": 0.29, "unenhanced_sommerfeld_coefficient_mJ_per_K2_per_mol_of_atoms": 0.68, "density_g_per_cm3": 6.4, "volume_Å3_per_atom": 18.77, "magnetic_order": "none", "formation_energy_with_spin_orbit_eV_per_atom": -0.741, "band_gap_with_spin_orbit_eV": 0.0, "states_at_fermi_level_with_spin_orbit_per_eV_per_atom": 0.29, "dimensions_of_bonding": 3, "is_polar": false, "nearest_neighbours_Å": {"Ga–Ga": 2.44, "Ir–Al": 2.53, "La–Ga": 3.25}, "neighbours": {"La": "8 Ga at 3.25 Å and 8 Al at 3.50 Å", "Ir": "8 Al at 2.53 Å [cube]", "Ga": "1 Ga at 2.44 Å, 4 Al at 2.64 Å and 4 La at 3.25 Å", "Al": "2 Ir at 2.53 Å, 2 Ga at 2.64 Å, 5 Al (1 at 2.73 and 4 at 3.01 Å) and 2 La at 3.50 Å"}, "lowest_mixture_of_other_formulas": [{"formula": "IrAl3", "space_group": "P6_3/mmc", "share_of_atoms": 0.5, "formation_energy_eV_per_atom": -0.742, "structure_is_from": "the Materials Project"}, {"formula": "LaGa2Al", "space_group": "C2/m", "share_of_atoms": 0.5, "formation_energy_eV_per_atom": -0.667, "structure_is_by_analogy": true}], "energy_above_that_mixture_meV_per_atom": -41}, "notes_on_the_results": {"notes": ["The relaxed crystal is itself among the listed phases, one built by analogy with a form of LaPtGa₂Al₄.", "No moments survive from a start with parallel spins."]}, "run_times": {"relaxation_and_ground_state": ["The learned potential PET-MAD, first guess at the structure, which DFT may not use (8 atoms): 16 s on 4 vCPUs (AMD EPYC).", "r²SCAN single point, 4 runs (8 atoms): from 8 s (192 k-points, light settings) to 13 s (576 k-points) on 4 vCPUs (AMD EPYC), summing to 45 s.", "r²SCAN relaxation (8 atoms, 294 k-points, 6 steps): 22 s on 4 vCPUs (AMD EPYC).", "r²SCAN relaxation (8 atoms, 576 k-points, 5 steps): 11 s on 16 vCPUs (AMD EPYC).", "r²SCAN single point with band energies (8 atoms, 294 k-points, bands at 158 k-points): 18 s on 4 vCPUs (AMD EPYC).", "r²SCAN single point with density of states (8 atoms, 128 k-points, 1,024-point k-mesh for the density of states): 13 s on 4 vCPUs (AMD EPYC).", "r²SCAN+SOC single point with density of states (8 atoms, 128 k-points, 1,024-point k-mesh for the density of states): 17 s on 16 vCPUs (AMD EPYC).", "Together these used 15 vCPU-minutes."]}}